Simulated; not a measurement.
{"formula": "Cs2RbGaO3", "space_group": "C2/m", "property": "band gap", "method": {"name": "HSE06, without phonons or spin–orbit coupling, but for the values that name the coupling", "program": "dft", "known_error": "In our tests on crystals other than halides to which it gave 4 to 6 eV, HSE06 missed 14 measured band gaps by 0.4 eV on average, nearly always too narrow, and 28 edges of absorption by as much, either way."}, "structure": {"cell": {"a": 7.41, "b": 11.827, "c": 7.432, "beta": 105.67}, "sites": [["Cs", "4g", 0, 0.2343, 0], ["Cs", "4i", 0.1364, 0, 0.3442], ["Rb", "4h", 0, 0.2862, 0.5], ["Ga", "4i", 0.3543, 0, 0.8368], ["O", "4i", 0.3756, 0, 0.1011], ["O", "8j", 0.2449, 0.1286, 0.7142]], "relaxed_in": "r²SCAN", "starting_structure": "a calculated one, made by putting other elements into a structure from the Materials Project or the Crystallography Open Database and relaxing it with the learned potential PET-OMat"}, "values": {"band_gap_eV": 4.16, "gap_type": "direct", "valence_top_at": "Γ", "conduction_bottom_at": "Γ", "least_direct_gap_eV": 4.16, "band_gap_with_spin_orbit_eV": 4.16}, "ground_state": {"method": "r²SCAN", "program": "dft", "energy_above_hull_meV_per_atom": 10, "band_gap_eV": 3.3, "magnetic_order": "none"}, "notes_on_the_results": {"notes": ["Spin–orbit coupling doesn't change the gap in r²SCAN on this structure, and so is taken not to change HSE06's."]}, "run_times": {"this_property": ["HSE06 single point with band energies (14 atoms, 3×3×3 k-mesh, bands at 7 k-points): 31 s on 16 vCPUs (Intel Xeon).", "r²SCAN+SOC single point with band energies (14 atoms, 30 k-points, with a search for the band edges over many further k-points): 21 s on 16 vCPUs (Intel Xeon).", "Together these used 14 vCPU-minutes.", "Of these, the runs added for a study of the band edges with spin–orbit coupling (methods run: r²SCAN+SOC) used 5.6 vCPU-minutes.", "A calculation may also rest on runs that weren't added for it."]}}